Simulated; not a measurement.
{"subject": "Diffusion of one Ti adatom on bare RuO₂(110)", "series": ["Adatoms on bare RuO₂(110), in which the adatom changes", "Ti adatoms on bare faces of compounds and semiconductors, in which the substrate changes"], "substrate": "The cell has Ru₃₆O₇₂ and one adatom, in 11.25 × 11.25 Å at 112°, and is 24.3 Å high. The slab was cut from the bulk crystal, with 3 trilayers. The lowest is held at the bulk's places. Its lattice constants are r²SCAN+rVV10's. This slab's lowest state is magnetic in r²SCAN+rVV10, and more weakly so in RPBE, which wasn't checked against a measurement. In rev-vdW-DF2 the slab's moments of over 0.3 μB are all parallel. The clean slab was relaxed in each semilocal method, also from one random shake, which found nothing lower by over 0.02 eV.", "method": {"rev-vdW-DF2": "Plane-wave PAW in the DFT code, with a cutoff of 510 eV (the middle of a smooth one), 3 × 3 k-points centred on Γ, Gaussian smearing of 0.15 eV extrapolated to zero, and a dipole correction. Spin is collinear, with a free moment. Each site and saddle is converged to 0.03 eV/Å on DFT's own forces, and each saddle's DFT curvature along its path is negative or nearly zero, unless a doubt says otherwise. Forces had an SCF tolerance of 1e-6 eV an atom, which is looser than the default. Each energy had the default, and the program's search for lower electronic states. In a magnetic slab that search keeps the order of the slab's moments.", "r²SCAN+rVV10": "Converged in the same way in the same cell, with a cutoff of 570 eV. rev-vdW-DF2's points didn't give its barriers, so it had a search of its own, from those paths.", "RPBE": "Converged in the same way in the same cell, with a cutoff of 510 eV. rev-vdW-DF2's points didn't give its barriers, so it had a search of its own, from those paths.", "search": "The learned potential PET-MAD-S v1.6.0 and then PET-OMAD-S v1.0.0, corrected to this case's 145 rev-vdW-DF2 points, proposed the structures. From 11 unlike places it found 2 sites and traced 4 paths between sites. Exchange with the surface's atoms isn't covered. Every energy here is DFT's, but which sites a saddle joins, and the stability of each point in other directions, rest on that corrected potential.", "left_out": "The energies have no zero-point or thermal part, and no spin–orbit coupling. The cell is neutral, and the surface has no defects but those named."}, "known_errors": ["Against 87 measured barriers on flat faces, mostly of metals, r²SCAN+rVV10's median error is 26% (0.08 eV), more often too high than too low, which misses our mark of 20%. Between cases that share an adatom or a substrate and differ by over 0.1 eV, it has the right order in 169 of 186 pairs, with a mean error of 47% of the mean difference. The measurements have errors too, and those of different laboratories sometimes differ severalfold. Only 9 of them aren't on metals (Ge(001), Si(001), TiO2(110), graphene), and there the median error is 31% (0.09 eV), or 26% in PBEsol.", "Against 26 measured adsorption energies of metal atoms, nearly all on metals, r²SCAN+rVV10's median error is 26% (0.53 eV; always guessing the measured median gives 15%), and it binds too strongly in 21. That misses our mark of 10%.", "A harder search from other starts, begun on another potential, was made for 19 random cases of this sort (4 slower ones, on the less symmetric faces above all, had not ended, and may do worse). It changed 1 of 18 barriers by over 0.03 eV (+0.12 eV), and 3 more had a value in only one of the searches. Rearranged structures are only met by chance, and it met one over 0.1 eV below the usual search's lowest in 4 of those cases. In one its lowest site was 0.1 eV (3%) lower.", "Thicker or wider slabs of this sort weren't tried with an adatom."], "meanings": "An adsorption energy is from the clean slab and the free atom, and is negative where the atom binds. A barrier for hopping is the highest saddle on the lowest route that was found from the adatom's lowest site to a copy of it, less that site's energy. A structure counts as rearranged, and not as a site, if an atom of the slab has left its place, or if the adatom lies over 2 Å below where it would touch the slab from above (by covalent radii).", "doubts": ["Some of these results are doubtful; see the notes after them."], "energies_eV": {"barrier for hopping, in the easiest direction": {"rev-vdW-DF2": 1.281, "r²SCAN+rVV10": 1.228}, "adsorption energy": {"rev-vdW-DF2": -8.232, "r²SCAN+rVV10": -7.75}, "adsorption energy in the rearranged structure": {"rev-vdW-DF2": -8.232}}, "not_found": ["The barrier for hopping in the easiest direction isn't given in RPBE, as RPBE's lowest route runs below the site from which it starts, by 0.69 eV on the corrected potential, so the atom may be trapped on the way. That route's top lies 0.42 eV above the site.", "rev-vdW-DF2 has no barrier for hopping in any other direction, as it didn't converge on a saddle at the top of the path.", "r²SCAN+rVV10 has no barrier for hopping in any other direction, as it didn't converge on a saddle at the top of the path.", "RPBE has no barrier for hopping in any other direction, as it didn't converge on a saddle at the top of the path.", "The adsorption energy isn't given in RPBE. Near rev-vdW-DF2's site it converged to -7.89 eV, in a structure that its search didn't count as a site, and the lowest one that it did count has -6.42 eV."], "agreement_between_methods": ["The barrier for hopping spans 0.053 eV among these 2 methods, or 4% of their mean size.", "The adsorption energy spans 0.482 eV among these 2 methods, or 6% of their mean size.", "They agree on the sign of each energy that more than one of them gives."], "rates_per_second": {"about": "At 25, 100, 250 and 400 °C, for crossing one copy of that saddle from the site that its barrier counts from, by transition-state theory with no tunnelling or recrossing. The prefactors haven't been checked against measurements, and an error of 0.1 eV in a barrier changes a rate 49-fold at 25 °C and 5.6-fold at 400 °C.", "hopping, in the easiest direction": {"prefactor": "6.2e12, 7.8e12, 1.1e13, 1.4e13 (assumed to be kT/h, so these rates may be tenfold off or more)", "rev-vdW-DF2": "1.4e-9, 3.9e-5, 5.0e0, 3.6e3", "r²SCAN+rVV10": "1.1e-8, 2.0e-4, 1.6e1, 9.0e3", "fastest_over_slowest": "7.9, 5.2, 3.2, 2.5"}}, "routes_in_rev-vdW-DF2": {"barrier for hopping, in the easiest direction": "The route runs along the [001] rows. On the corrected potential the route has 2 moves, of 1.9 and 1.9 Å, and advances by (-2.6, 1.7) Å."}, "sites_and_saddles_in_rev-vdW-DF2": {"lowest site": {"nearest_neighbours_A": "2 O at 1.83, 1 O at 1.84, 1 Ru at 2.27", "height_over_the_clean_slab's_outermost_atom_A": 0.75, "most_displaced_atom_of_the_slab": "O, by 1.52 Å, with its neighbours 1 Ti at 1.84 Å", "adatom's_Bader_charge_e": 1.83, "adatom's_Hirshfeld_moment_muB_along_the_top_layer's": 0.0, "change_in_the_work_function_eV": -0.86, "atoms_around_the_adatom_A": "Ti 0.00 0.00 0.00; O 0.83 -1.54 -0.55; O -1.74 0.21 -0.55; O 0.99 1.46 -0.54; Ru -0.50 -0.74 -2.09; O -1.58 -2.32 -1.81; Ru 0.14 2.74 -1.99; Ru 2.49 1.14 -1.99; O 0.85 -1.57 -3.19; O -1.77 0.21 -3.19; O -1.89 2.62 -1.88; O 3.14 -0.79 -1.88; Ru 2.13 -2.45 -1.88; Ru -3.06 1.08 -1.88; O 2.04 3.00 -2.03"}, "saddle of the hop in the easiest direction": {"energy_over_the_lowest_site_eV": 1.281, "nearest_neighbours_A": "1 O at 1.81, 1 O at 1.87, 1 Ru at 2.37, 1 Ru at 2.43", "height_over_the_clean_slab's_outermost_atom_A": 0.28, "most_displaced_atom_of_the_slab": "O, by 0.29 Å", "adatom's_Bader_charge_e": 1.6, "adatom's_Hirshfeld_moment_muB_along_the_top_layer's": 0.01, "change_in_the_work_function_eV": -0.8, "adatom's_rough_share_of_the_motion_along_the_path": 0.61, "atoms_around_the_adatom_A": "Ti 0.00 0.00 0.00; O 0.49 1.75 -0.03; O 0.63 -1.00 -1.45; Ru 1.72 0.73 -1.46; Ru -1.48 -1.14 -1.56; O -2.02 0.80 -1.26; O 2.89 -0.25 -0.23; Ru -0.90 2.45 -1.41; O 0.37 1.56 -2.71; O -0.78 -2.98 -1.47; Ru 1.19 -2.90 -1.62; O -1.28 -0.99 -3.48; O -3.39 -1.21 -1.36; O 2.78 2.32 -1.47; O -2.19 3.30 -0.30; O 2.98 -0.22 -2.70"}, "other site 1": {"energy_over_the_lowest_site_eV": 0.875, "nearest_neighbours_A": "1 O at 1.83, 2 O at 1.92, 1 Ru at 2.45, 2 Ru at 2.53", "height_over_the_clean_slab's_outermost_atom_A": 0.17, "most_displaced_atom_of_the_slab": "O, by 0.39 Å", "adatom's_Bader_charge_e": 1.69, "adatom's_Hirshfeld_moment_muB_along_the_top_layer's": 0.01, "change_in_the_work_function_eV": -0.71, "atoms_around_the_adatom_A": "Ti 0.00 0.00 0.00; O -1.02 -1.51 0.13; O -1.00 1.31 -0.99; O 1.59 -0.44 -0.99; Ru 1.09 1.60 -1.50; Ru 0.42 -2.13 -1.30; Ru -2.14 -0.40 -1.30; O -0.81 -1.19 -2.61; O 1.71 -2.99 -0.18; O -3.41 0.48 -0.18; O 2.99 1.59 -1.42; O 0.37 3.37 -1.42; O 0.83 1.23 -3.37; Ru 3.57 -0.29 -1.47; Ru -1.59 3.21 -1.47; O -0.63 -3.71 -1.47; O -3.22 -1.96 -1.47"}, "copy of the lowest site, which just counts as rearranged": {"energy_over_the_lowest_site_eV": 0.0, "nearest_neighbours_A": "2 O at 1.83, 1 O at 1.84, 1 Ru at 2.27", "height_over_the_clean_slab's_outermost_atom_A": 0.75, "most_displaced_atom_of_the_slab": "O, by 1.52 Å, with its neighbours 1 Ti at 1.84 Å", "adatom's_Bader_charge_e": 1.82, "adatom's_Hirshfeld_moment_muB_along_the_top_layer's": 0.0, "change_in_the_work_function_eV": -0.86, "atoms_around_the_adatom_A": "Ti 0.00 0.00 0.00; O -1.74 0.21 -0.55; O 0.83 -1.54 -0.55; O 0.99 1.46 -0.53; Ru -0.50 -0.74 -2.09; O -1.58 -2.33 -1.81; Ru 0.14 2.74 -1.99; Ru 2.49 1.14 -1.99; O 0.85 -1.57 -3.19; O -1.78 0.21 -3.19; O 3.14 -0.79 -1.88; O -1.89 2.62 -1.88; Ru 2.13 -2.45 -1.88; Ru -3.06 1.08 -1.88; O 2.04 3.00 -2.03"}}, "in_the_other_searches": {"r²SCAN+rVV10": {"lowest site": {"nearest_neighbours_A": "2 O at 1.80, 1 O at 1.91, 1 Ru at 2.20", "size_of_the_adatom's_moment_muB": 0.02}, "saddle of the easiest hop": {"nearest_neighbours_A": "1 O at 1.79, 1 O at 1.86, 1 Ru at 2.34, 1 Ru at 2.42", "size_of_the_adatom's_moment_muB": 0.03}}, "RPBE": {"lowest site": {"nearest_neighbours_A": "1 O at 1.83, 2 O at 1.92, 1 Ru at 2.50, 2 Ru at 2.55", "size_of_the_adatom's_moment_muB": 0.02}, "saddle of the easiest hop": {"nearest_neighbours_A": "1 O at 1.81, 1 O at 1.88, 1 Ru at 2.38, 1 Ru at 2.46", "size_of_the_adatom's_moment_muB": 0.01}}}, "clean_surface": {"work_function_eV": {"rev-vdW-DF2": 5.67, "r²SCAN+rVV10": 5.67, "RPBE": 5.34}, "top_layer's_d_band_centre_from_the_Fermi_level_eV": {"rev-vdW-DF2": {"Ru": -1.2}}, "largest_Hirshfeld_moment_of_an_atom_muB": {"rev-vdW-DF2": 0.47, "r²SCAN+rVV10": 1.47, "RPBE": 0.63}}, "free_atom": {"moment_muB": {"rev-vdW-DF2": 3.5, "r²SCAN+rVV10": 4.0, "RPBE": 3.7}, "note": "Each is that method's lowest state, while the real atom has 2 unpaired electrons (by ASE's table)."}, "notes_on_the_results": {"doubts": ["In RPBE another search's lowest site relaxed into a rearranged structure, 1.16 eV under its own. So its barriers are those of a metastable adatom.", "The search met a structure in which the atom has gone beneath the surface, or displaced or reacted with its atoms, and which is 1.47 eV lower in RPBE. So any barriers are those of a metastable adatom, and the barrier to that structure, which wasn't calculated, may be lower."]}, "run_times": ["r²SCAN+rVV10 relaxation of a clean slab (108 atoms): 1,003 s on 16 vCPUs (AMD EPYC).", "rev-vdW-DF2 relaxation of a clean slab, 2 runs (108 atoms): 111 to 1,212 s each on 16 vCPUs (AMD EPYC).", "search for sites and paths on the learned potential PET-MAD-S v1.6.0 (109 atoms): 1,159 s on 8 vCPUs (AMD EPYC).", "rev-vdW-DF2 single points that steer the search in the DFT code, 8 runs (109 atoms): 340 to 1,486 s each on 16 vCPUs (AMD EPYC, AMD EPYC 9755, Intel Xeon).", "search for sites and paths on the learned potential PET-OMAD-S v1.0.0, corrected to the DFT points so far, 31 runs (109 atoms): 898 to 6,104 s each on 8 vCPUs (AMD EPYC, Intel Xeon).", "rev-vdW-DF2 points that settle a minimum, and its search for lower states, in the DFT code, 3 runs (109 atoms): 1,458 to 2,790 s each on 16 vCPUs (AMD EPYC, Intel Xeon).", "rev-vdW-DF2 points that settle a saddle, and its search for lower states, in the DFT code, 4 runs (109 atoms): 1,680 to 5,748 s each on 16 vCPUs (AMD EPYC, Intel Xeon).", "rev-vdW-DF2 points that settle a saddle, and its search for lower states, in the DFT code, 10 runs (109 atoms): 70 to 330 s each on one H100.", "rev-vdW-DF2 points that settle a minimum, and its search for lower states, in the DFT code, 2 runs (109 atoms): 89 to 104 s each on one H100.", "rev-vdW-DF2 single point of a clean slab, with the search for lower states, in the DFT code (108 atoms): 572 s on 16 vCPUs (AMD EPYC).", "rev-vdW-DF2 states of a free atom in the DFT code (1 atoms): 124 s on 8 vCPUs (AMD EPYC).", "r²SCAN+rVV10 single point of a clean slab, with the search for lower states, in the DFT code (108 atoms): 760 s on 16 vCPUs (AMD EPYC).", "r²SCAN+rVV10 states of a free atom in the DFT code (1 atoms): 54 s on 8 vCPUs (AMD EPYC).", "r²SCAN+rVV10 points that settle a minimum, and its search for lower states, in the DFT code, 4 runs (109 atoms): 65 to 95 s each on one H100.", "r²SCAN+rVV10 single points that steer the search in the DFT code, 6 runs (109 atoms): 22 to 41 s each on one H100.", "r²SCAN+rVV10 points that settle a saddle, and its search for lower states, in the DFT code, 13 runs (109 atoms): 70 to 186 s each on one H100.", "RPBE relaxation of a clean slab, 2 runs (108 atoms): 69 to 677 s each on 16 vCPUs (AMD EPYC, Intel Xeon).", "RPBE single point of a clean slab, with the search for lower states, in the DFT code (108 atoms): 372 s on 16 vCPUs (AMD EPYC).", "RPBE states of a free atom in the DFT code (1 atoms): 61 s on 8 vCPUs (AMD EPYC).", "RPBE points that settle a minimum, and its search for lower states, in the DFT code, 4 runs (109 atoms): 62 to 135 s each on one H100.", "RPBE single points that steer the search in the DFT code, 6 runs (109 atoms): 19 to 42 s each on one H100.", "RPBE points that settle a saddle, and its search for lower states, in the DFT code, 5 runs (109 atoms): 50 to 199 s each on one H100."]}